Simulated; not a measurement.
{"formula": "Sc2MgAg6", "space_group": "C2/m", "property": "Bader charges", "method": {"name": "r²SCAN, with Bader's analysis of the density", "program": "our DFT code", "known_error": "In our tests on over 100 crystals, our DFT code's and VASP's mean charges of an element differed by 0.01 e in the median, and by about 0.3 e at most, in perchlorates, where our DFT code's match a calculation with all the electrons."}, "notes": ["Sites are numbered by element in the order of the structure's list, and are given only where an element's atoms differ by 0.05 e or more.", "A Bader charge is not an oxidation state: in a salt it's usually smaller, and in an alloy it also counts how the atoms share the space.", "Our own script averages the atoms' charges, and gives any maximum of the density on a bond between two like atoms of a non-metal or metalloid to those atoms.", "Electrons between the atoms, as in an electride, count as an atom's unless the density has a maximum there."], "values": {"mean_charges_e": {"Sc": 1.57, "Mg": 1.56, "Ag": -0.78}, "charges_of_unlike_sites_e": {"Ag1": -0.74, "Ag2": -0.8}, "mean_basin_volumes_Å3": {"Sc": 11.5, "Mg": 6.4, "Ag": 22.8}}, "structure": {"cell": {"a": 5.045, "b": 14.972, "c": 5.003, "beta": 118.61}, "sites": [["Sc", "4g", 0, 0.1647, 0], ["Mg", "2c", 0, 0, 0.5], ["Ag", "4i", 0.3385, 0, 0.1758], ["Ag", "8j", 0.1657, 0.3322, 0.3324]], "relaxed_in": "r²SCAN", "starting_structure": "a calculated one from the Alexandria database"}, "ground_state": {"method": "r²SCAN", "program": "our DFT code", "energy_above_hull_meV_per_atom": 52, "magnetic_order": "none"}, "run_times": {"this_property": ["Our DFT code, r²SCAN single point with Bader charges (9 atoms, 600 k-points): 13 s on 16 vCPUs (AMD EPYC)."]}}